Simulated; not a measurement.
{"formula": "GaAl8", "space_group": "I4/mmm", "property": "plasma frequency and Fermi velocity", "method": {"name": "r²SCAN", "program": "The DFT code and BoltzTraP2 26.3.1", "known_error": "In our tests on 28 metals, its plasma frequencies missed the measured ones by 13% in the median and were mostly too high, most of all in the magnets Fe and FeSn, at 1.7 and 2.6 times the measured."}, "notes": ["BoltzTraP2 interpolated the bands from 7017 irreducible k-points. The sums over the Fermi surface are at 300 K, without spin–orbit coupling. The plasma frequency is Drude's, unscreened. All electrons are taken to have one mean free path λ, which isn't calculated. Correlations that make electrons heavier are left out."], "structure": {"cell": {"a": 8.53, "c": 3.961}, "sites": [["Ga", "2a", 0, 0, 0], ["Al", "8h", 0.3322, 0.3322, 0], ["Al", "8i", 0.3346, 0, 0]], "relaxed_in": "r²SCAN", "starting_structure": "a calculated one from the Alexandria database"}, "values": {"plasma_frequency_eV": 10.81, "rms_fermi_velocity_1e5_m_per_s": 14.1, "resistivity_times_mean_free_path_1e-16_ohm_m2": 6.31, "lowest_plasma_frequency_eV": 10.72, "highest_plasma_frequency_eV": 10.97, "resistivity_times_mean_free_path_along_best_axis_1e-16_ohm_m2": 6.08, "resistivity_times_mean_free_path_along_worst_axis_1e-16_ohm_m2": 6.43}, "ground_state": {"method": "r²SCAN", "program": "dft", "energy_above_hull_meV_per_atom": 26, "magnetic_order": "none"}, "notes_on_the_results": {"notes": ["The plasma frequency is 10.72 eV in the ab plane and 10.97 along c, with a root mean square of 10.81. On their own k-mesh, these sums have 0.36 states per eV and atom at the Fermi level.", "The resistivity times λ is 6.43 × 10⁻¹⁶ Ω m² in the ab plane and 6.08 along c, with a harmonic mean of 6.31."]}, "run_times": {"this_property": ["r²SCAN single point with band energies (9 atoms, 320 k-points, bands at 78 k-points): 10 s on 4 vCPUs (AMD EPYC).", "r²SCAN single point with band energies, 13 runs (9 atoms, 320 k-points): from 5 s (bands at 150 k-points) to 21 s (bands at 2,339 k-points) on 16 vCPUs (AMD EPYC), summing to 2.3 min.", "BoltzTraP2, band interpolation and Boltzmann transport, 5 runs (9 atoms, 8 bands): from 12 s (78 irreducible k-points) to 50 s (2,418 irreducible k-points) on 4 vCPUs (AMD EPYC), summing to 1.8 min.", "BoltzTraP2, band interpolation and Boltzmann transport (9 atoms, 8 bands, 7,017 irreducible k-points): 4.3 min on 32 vCPUs (AMD EPYC).", "Together these used 3.1 vCPU-hours."]}}